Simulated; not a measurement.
{"material": "amorphous SiO₂/largely crystalline HfO₂ with an oxide layer of 75% Ca and 25% In", "family": "dipole layers between amorphous silica and largely crystalline hafnia", "design": {"dopant": "In", "codopant": "Ca", "share": 75}, "added_cations_1e14_per_cm2": {"Ca": 5.44, "In": 1.81}, "method": "Learned potentials made this structure. NEP89 quenched the two films, and PET-MAD relaxed them, and then, with every mass set to 25 u, melted the middle of the stack at 5000 K, held it at 3200 K for 4.5 ps, cooled it to 1400 K in 9 ps and then to 100 K, and relaxed it. r²SCAN at 500 eV (PAW, Γ point, dipole correction) then relaxed it for up to 12 steps, towards 0.12 eV/Å. Atoms tagged 0 stayed where the potentials put them, and those tagged 2 moved as one body. The undoped stacks' and crystalline oxides' values were calculated beforehand in the DFT code, with the same PAW files. A threshold shift is the vacuum step of a blank, which is the same stack with a layer of HfO₂, less this stack's.", "check_against_measurements": "This method missed its check: for six elements, differences between mean shifts were 0.32 V off, where 0.25 was allowed and predicting no change gives 0.44. That supports a large change's direction, and not its size. The other quantities are unchecked. No measured shift was compared for Ca. No measured shift was compared for In.", "limits": "There is no silicon channel, gate metal or fixed charge, and the layer was put at the interface by hand. The potentials have no explicit long-range electrostatics. PET-MAD's energies favour large dipoles more than r²SCAN's do, so it probably exaggerates differences between layers. The slab's free faces can set its gap. The melt's height is fixed by an assumed volume for each oxide, which the added thickness mostly repeats.", "note": "This is one small glass. Its step scatters from glass to glass by 0.6 to 1.2 V, depending on the layer, so only the mean of many is a prediction. A state's shares are as the DFT code divides it among the atoms, and another division would give other shares.", "zero_of_the_shifts": "The blank only adds HfO₂ to HfO₂, which should shift nothing, yet its vacuum step lies 0.26 ± 0.05 V from that of the stack with no layer, for an unknown cause. So the zero of these shifts is unsure by about that much, and those from the blank were mostly more negative than the measured ones.", "threshold_shift_of_all_cells_V": {"mean": -0.703, "standard_error": 0.071, "cells": 127, "mean_from_the_stack_with_no_layer": -0.442}, "r2SCAN": {"vacuum_step_hafnia_less_silica_eV": -0.19, "slab_gap_eV": 3.278, "highest_filled_state_shares": {"O": 0.95, "Si": 0.0, "Hf": 0.05, "Ca": 0.0, "In": 0.0}, "lowest_empty_state_shares": {"O": 0.59, "Si": 0.05, "Hf": 0.05, "Ca": 0.04, "In": 0.28}, "threshold_shift_V": -1.49, "largest_force_left_eV_per_angstrom": 0.098, "dopants": {"Ca": {"effective_coordination_number": 4.76, "oxygen_bond_angstrom": 2.337, "share_of_its_oxygens_on_Si": 0.38, "share_of_its_oxygens_on_Hf": 0.66}, "In": {"effective_coordination_number": 4.03, "oxygen_bond_angstrom": 2.073, "share_of_its_oxygens_on_Si": 0.43, "share_of_its_oxygens_on_Hf": 0.57}}, "Si_O_Si_bridges": 43, "oxygens_on_one_Si": 10, "O_O_bonds": 0}, "structure_from_the_learned_potentials": {"cell_angstrom": [10.5, 10.5, 29.0], "elements": "O O Si O O Si O Si Si O O O Si O O O O O O O O O O Si O O O O O Si Si O Si Si O O O O Si O O O O Si Si O Si Si Si O O Si Si O Si O O O Si O O O Si O Si O O Si O O O Si O O Hf O O O Hf O Hf O O O O O O Hf O O Hf O O O O O Hf O Hf O Hf O Hf O Hf Hf O Hf Hf Hf O Hf O O Hf O O Hf O Hf O Hf O O O O O O O O Hf Hf O Hf O O O O Hf O Hf O O O Ca O Ca O O Ca In O O O O In Ca O Ca Ca O", "tags": "10111001000001111011110001100110010111100010001010000010110100100001101012122121121112211211112112221122221222212121212211221221111211122221121211111111111111111", "positions_angstrom": [[6.071, 7.269, 14.125], [4.267, 9.809, 8.906], [1.935, 2.692, 10.687], [9.61, 2.939, 13.99], [0.556, 2.512, 11.556], [1.011, 0.326, 6.858], [6.202, 9.382, 6.985], [8.809, 9.823, 12.715], [4.406, 6.244, 7.327], [1.91, 1.123, 5.757], [3.037, 5.492, 7.718], [6.726, 3.792, 5.297], [10.164, 8.204, 6.746], [1.096, 6.804, 10.222], [7.226, 9.467, 13.253], [2.67, 10.346, 13.18], [8.488, 3.242, 11.66], [7.624, 4.59, 7.716], [2.602, 9.346, 10.687], [9.884, 9.138, 13.705], [3.085, 4.893, 13.849], [2.572, 1.311, 10.099], [8.337, 10.475, 7.976], [10.288, 6.881, 9.287], [7.386, 8.302, 9.024], [1.828, 3.786, 9.475], [0.73, 0.697, 16.041], [5.408, 3.419, 7.579], [9.9, 5.67, 8.281], [3.065, 9.108, 12.225], [6.138, 8.254, 12.85], [10.489, 1.35, 7.564], [3.357, 1.663, 6.284], [1.634, 6.481, 11.73], [8.288, 2.269, 6.644], [3.077, 5.722, 11.429], [5.248, 4.266, 12.486], [3.384, 2.566, 15.28], [7.954, 7.997, 10.497], [9.252, 4.658, 5.794], [2.946, 2.609, 7.564], [0.332, 9.541, 6.132], [6.199, 1.955, 14.507], [2.288, 4.052, 7.893], [7.985, 3.82, 6.325], [8.599, 2.178, 9.28], [7.54, 2.543, 10.469], [4.647, 9.438, 7.364], [2.81, 10.344, 9.431], [0.233, 6.815, 6.11], [1.908, 10.267, 8.082], [6.268, 4.406, 8.568], [8.918, 1.454, 7.882], [4.84, 5.424, 5.961], [3.693, 4.565, 12.359], [10.433, 8.205, 8.36], [2.182, 7.798, 12.627], [6.645, 3.883, 10.028], [7.622, 9.087, 7.639], [9.024, 6.811, 10.334], [4.16, 0.255, 6.511], [5.475, 5.844, 8.536], [9.69, 2.419, 12.474], [4.175, 7.852, 7.117], [10.364, 5.351, 6.749], [8.543, 8.26, 6.586], [1.026, 4.237, 6.892], [3.333, 4.215, 15.314], [6.825, 7.434, 11.579], [4.233, 2.712, 5.367], [6.561, 1.457, 11.036], [5.255, 3.833, 5.982], [3.077, 3.128, 11.794], [6.719, 0.731, 23.642], [5.047, 1.773, 16.235], [6.722, 4.23, 23.652], [1.468, 0.729, 23.643], [7.955, 9.443, 17.584], [2.763, 9.471, 23.274], [0.6, 5.8, 12.712], [6.375, 6.006, 15.919], [9.489, 2.479, 21.883], [5.536, 4.555, 20.012], [9.699, 2.584, 17.186], [4.285, 2.388, 18.011], [9.16, 7.731, 23.695], [6.767, 5.977, 21.691], [3.261, 1.679, 19.433], [6.774, 2.456, 16.975], [6.764, 9.481, 21.685], [7.362, 5.527, 19.76], [0.398, 0.695, 20.049], [2.126, 8.435, 15.653], [5.388, 7.535, 20.0], [6.768, 2.487, 21.689], [6.43, 5.628, 17.917], [7.942, 2.619, 15.34], [1.516, 5.975, 21.691], [2.766, 2.475, 23.276], [6.72, 7.732, 23.644], [9.182, 7.68, 17.768], [5.1, 0.807, 20.054], [8.015, 9.477, 23.269], [4.236, 9.473, 21.883], [0.102, 0.729, 22.169], [8.016, 2.477, 23.273], [2.964, 5.161, 18.994], [8.016, 5.978, 23.276], [2.764, 5.972, 23.278], [0.101, 7.728, 22.17], [3.909, 7.725, 23.701], [3.398, 8.873, 17.095], [3.914, 4.223, 23.703], [9.203, 0.865, 12.494], [5.35, 7.725, 22.173], [7.396, 4.62, 14.912], [4.238, 5.975, 21.89], [9.328, 0.416, 17.289], [1.467, 7.724, 23.646], [0.104, 4.228, 22.173], [8.536, 1.161, 19.01], [1.256, 9.41, 19.528], [9.16, 0.725, 23.694], [9.487, 9.479, 21.877], [8.166, 7.327, 19.375], [3.908, 0.72, 23.696], [1.518, 2.485, 21.689], [8.011, 7.205, 16.201], [0.02, 9.302, 17.896], [2.819, 10.41, 18.575], [4.576, 6.229, 18.77], [5.355, 4.227, 22.177], [8.352, 3.89, 19.505], [9.999, 2.601, 19.309], [0.273, 4.352, 20.075], [4.24, 2.477, 21.889], [1.514, 9.476, 21.687], [9.163, 4.226, 23.696], [5.349, 0.725, 22.171], [0.33, 7.707, 20.083], [1.23, 5.969, 19.362], [1.471, 4.228, 23.651], [2.634, 7.829, 18.698], [9.488, 5.978, 21.887], [1.133, 6.347, 14.794], [4.665, 4.797, 15.963], [6.562, 2.46, 19.266], [1.891, 4.524, 16.017], [8.714, 9.232, 11.195], [6.726, 9.39, 19.485], [1.138, 9.922, 14.52], [1.534, 2.484, 18.573], [0.126, 6.287, 17.706], [4.824, 10.29, 16.401], [4.708, 8.893, 12.394], [1.239, 2.628, 16.522], [6.942, 9.316, 15.643], [4.8, 7.449, 17.006], [5.054, 1.834, 12.549], [7.284, 5.089, 12.618], [8.393, 0.632, 15.554]]}, "structure_after_r2SCAN": {"cell_angstrom": [10.5, 10.5, 29.0], "elements": "O O Si O O Si O Si Si O O O Si O O O O O O O O O O Si O O O O O Si Si O Si Si O O O O Si O O O O Si Si O Si Si Si O O Si Si O Si O O O Si O O O Si O Si O O Si O O O Si O O Hf O O O Hf O Hf O O O O O O Hf O O Hf O O O O O Hf O Hf O Hf O Hf O Hf Hf O Hf Hf Hf O Hf O O Hf O O Hf O Hf O Hf O O O O O O O O Hf Hf O Hf O O O O Hf O Hf O O O Ca O Ca O O Ca In O O O O In Ca O Ca Ca O", "tags": "10111001000001111011110001100110010111100010001010000010110100100001101012122121121112211211112112221122221222212121212211221221111211122221121211111111111111111", "positions_angstrom": [[5.992, 7.326, 13.971], [4.267, 9.809, 8.906], [1.956, 2.707, 10.655], [9.769, 2.922, 13.923], [0.562, 2.46, 11.448], [1.011, 0.326, 6.858], [6.202, 9.382, 6.985], [8.803, 9.832, 12.64], [4.406, 6.244, 7.327], [1.91, 1.123, 5.757], [3.037, 5.492, 7.718], [6.726, 3.792, 5.297], [10.164, 8.204, 6.746], [1.091, 6.828, 10.204], [7.205, 9.487, 13.102], [2.73, 10.4, 13.061], [8.499, 3.217, 11.646], [7.624, 4.59, 7.716], [2.519, 9.361, 10.617], [9.872, 9.108, 13.598], [3.198, 5.075, 13.736], [2.672, 1.351, 10.078], [8.337, 10.475, 7.976], [10.288, 6.881, 9.287], [7.386, 8.302, 9.024], [1.818, 3.797, 9.452], [0.676, 0.725, 15.759], [5.408, 3.419, 7.579], [9.9, 5.67, 8.281], [3.065, 9.133, 12.126], [6.108, 8.295, 12.704], [10.489, 1.35, 7.564], [3.357, 1.663, 6.284], [1.65, 6.509, 11.708], [8.288, 2.269, 6.644], [3.093, 5.794, 11.309], [5.26, 4.302, 12.305], [3.439, 2.664, 14.947], [7.984, 7.995, 10.469], [9.252, 4.658, 5.794], [2.946, 2.609, 7.564], [0.332, 9.541, 6.132], [6.196, 2.004, 14.27], [2.288, 4.052, 7.893], [7.985, 3.82, 6.325], [8.599, 2.178, 9.28], [7.539, 2.528, 10.464], [4.647, 9.438, 7.364], [2.818, 10.371, 9.413], [0.233, 6.815, 6.11], [1.908, 10.267, 8.082], [6.268, 4.406, 8.568], [8.918, 1.454, 7.882], [4.84, 5.424, 5.961], [3.717, 4.654, 12.255], [10.433, 8.205, 8.36], [2.182, 7.846, 12.564], [6.679, 3.894, 10.018], [7.622, 9.087, 7.639], [9.017, 6.78, 10.32], [4.16, 0.255, 6.511], [5.475, 5.844, 8.536], [9.739, 2.403, 12.412], [4.175, 7.852, 7.117], [10.364, 5.351, 6.749], [8.543, 8.26, 6.586], [1.026, 4.237, 6.892], [3.363, 4.296, 15.156], [6.822, 7.436, 11.488], [4.233, 2.712, 5.367], [6.534, 1.448, 10.973], [5.255, 3.833, 5.982], [3.036, 3.212, 11.772], [6.714, 0.731, 23.271], [5.032, 1.828, 15.968], [6.717, 4.23, 23.281], [1.462, 0.729, 23.272], [7.971, 9.432, 17.311], [2.758, 9.471, 22.903], [0.633, 5.806, 12.684], [6.419, 6.037, 15.653], [9.484, 2.479, 21.512], [5.549, 4.566, 19.643], [9.594, 2.622, 16.836], [4.245, 2.45, 17.719], [9.155, 7.731, 23.324], [6.762, 5.977, 21.32], [3.2, 1.718, 19.103], [6.742, 2.517, 16.724], [6.758, 9.481, 21.314], [7.407, 5.53, 19.44], [0.401, 0.692, 19.681], [2.158, 8.441, 15.445], [5.379, 7.515, 19.641], [6.763, 2.487, 21.318], [6.527, 5.648, 17.61], [7.942, 2.654, 15.149], [1.51, 5.975, 21.32], [2.76, 2.475, 22.905], [6.714, 7.732, 23.273], [9.205, 7.704, 17.48], [5.058, 0.806, 19.691], [8.01, 9.477, 22.898], [4.23, 9.473, 21.512], [0.096, 0.729, 21.798], [8.011, 2.477, 22.902], [2.972, 5.153, 18.66], [8.011, 5.978, 22.905], [2.759, 5.973, 22.907], [0.096, 7.728, 21.799], [3.904, 7.725, 23.33], [3.456, 8.891, 16.844], [3.908, 4.223, 23.332], [9.21, 0.867, 12.408], [5.344, 7.725, 21.802], [7.401, 4.634, 14.626], [4.233, 5.975, 21.519], [9.319, 0.413, 16.988], [1.462, 7.725, 23.275], [0.099, 4.228, 21.802], [8.524, 1.176, 18.688], [1.264, 9.411, 19.175], [9.155, 0.725, 23.323], [9.482, 9.479, 21.506], [8.198, 7.321, 19.071], [3.903, 0.72, 23.325], [1.513, 2.485, 21.318], [8.057, 7.214, 15.897], [0.035, 9.306, 17.539], [2.817, 10.425, 18.246], [4.622, 6.164, 18.423], [5.35, 4.227, 21.806], [8.363, 3.886, 19.192], [9.995, 2.607, 18.983], [0.283, 4.376, 19.689], [4.235, 2.478, 21.518], [1.509, 9.476, 21.316], [9.158, 4.226, 23.326], [5.344, 0.725, 21.8], [0.307, 7.707, 19.695], [1.255, 5.984, 18.988], [1.466, 4.228, 23.28], [2.625, 7.831, 18.384], [9.483, 5.978, 21.516], [0.988, 6.395, 14.847], [4.647, 4.872, 15.91], [6.545, 2.464, 18.97], [1.893, 4.545, 15.812], [8.761, 9.234, 11.117], [6.659, 9.383, 19.133], [1.157, 9.895, 14.33], [1.477, 2.466, 18.167], [0.181, 6.327, 17.27], [4.825, 10.348, 16.134], [4.704, 8.924, 12.198], [1.103, 2.68, 16.11], [6.859, 9.314, 15.457], [4.906, 7.523, 16.74], [4.952, 1.86, 12.432], [7.292, 5.124, 12.386], [8.318, 0.637, 15.291]]}, "run_times": ["melt and quench of 2 cells with the learned potential PET-MAD, 64 runs (161 atoms): 2,178 to 7,550 s each on 4 vCPUs (AMD EPYC, Intel Xeon).", "r²SCAN relaxation, 127 runs (161 atoms): 115 to 838 s each on 16 vCPUs (AMD EPYC, Intel Xeon).", "HSE06 single point, 4 runs (161 atoms): 594 to 730 s each on 16 vCPUs (AMD EPYC)."]}